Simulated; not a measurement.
{"material": "Y₀.₅Bi₀.₅ScO₃/Ca₀.₅Pb₀.₅HfO₃ on Y₀.₅Bi₀.₅ScO₃(001)", "family": "junctions of perovskite oxides", "design": {"substrate": "Y0.5Bi0.5ScO3", "face": "001", "first": "Y0.5Bi0.5ScO3", "second": "Ca0.5Pb0.5HfO3"}, "junction": "Y₀.₅Bi₀.₅ScO₃/Ca₀.₅Pb₀.₅HfO₃ on Y₀.₅Bi₀.₅ScO₃(001)", "structure": "perovskite", "substrate": "Y₀.₅Bi₀.₅ScO₃", "face": "(001)", "method": {"program": "dft", "version": "0.2.0 for most permittivities and relaxations of superlattices", "settings": "PAW at 520 eV. Each layer is relaxed in r²SCAN as a strained bulk crystal. Its band edges are those of a dielectric-dependent hybrid, which is PBE0 with its share of exact exchange set once to the inverse of the layer's electronic permittivity in r²SCAN. r²SCAN adds the shifts from a finer k-mesh and from spin–orbit coupling. The potentials at the atoms of an r²SCAN superlattice line up the two layers, whose middles are held while the interfaces relax, and the barriers are the mean of its two interfaces'."}, "check_against_measurements": {"summary": "The barrier for holes was compared with five measured junctions (Schafranek et al., 2011; Treske et al., 2015; Baniecki et al., 2017; Kim et al., 2019; Hoffmann et al., 2026), which are too few for a verdict. Two of the five are photoemission values that their authors think 0.3 and 0.4 eV too small, and two more junctions were left out since laboratories disagree. Its mean error was 0.58 eV in a value, more than the measured values' mean size of 0.34 eV, and 0.43 eV in a change between two junctions, which beats predicting no change (0.73 eV) only through one of the five. Two barriers calculated as 1.1 eV were measured as 0.16 and 0.30 eV, and one calculated as −0.54 eV as 0.15 eV. HSE06, which hadn't been chosen beforehand, did better on the same five, with 0.37 eV in a value and 0.16 eV in a change. The barrier for electrons did worse than predicting no change, with a mean error of 1.2 eV on six junctions, whose values were derived from valence offsets and gaps, or from tunnelling fits that their authors call underestimates (Kim et al., 2017 and 2019; Cho et al., 2021). Alloys and the gaps are unchecked.", "properties": {"barrier for holes": {"bar": "missed, with too few cases, an error in a change of 0.43 eV, against a bar of 0.35 and 0.73 for predicting no change, and an error in a value of 0.58 eV, against a bar of 0.17", "least_change_taken_as_resolved": "0.75 eV"}}, "failed": {"barrier for electrons": "an error in a change of 0.83 eV, against a bar of 0.13 and 0.27 for predicting no change"}}, "warnings": "An alloy is one small ordered cell, the interfaces are undoped, and the atoms don't vibrate. Whether a layer could be grown, or would relax its strain, separate or take another structure, is untested. Each bulk layer keeps a centre of inversion, so a ferroelectric is calculated unpolarised. The superlattice's free planes can polarise. In five junctions with a titanate, barring their moves in the plane changed the r²SCAN line-up by up to 0.05 eV. Relaxed in the DFT code's r²SCAN, eleven alloys' lattice constants lay from 0.1% below to 0.8% above the interpolated ones, so an alloy's strains can be out by that much. Two B cations in equal amounts are in rock-salt order, whose gap may be far from a random alloy's. The layers share an AO plane at one interface and a BO₂ plane at the other, and the barriers are the mean of the two. Those planes leave no charge even where the cations' valences differ, so any electron gas is left out.", "definitions": "The barrier for electrons is the second layer's conduction edge less the first's, and that for holes is the first's valence edge less the second's. Of the four methods, the last is the result, and the only one that the check against measurements speaks of. The substrate only sets the lattice in the plane. Strain is positive under tension, against a lattice that in an alloy is interpolated linearly between calculated ones.", "barriers_from_the_first_layer_into_the_second_eV": {"r²SCAN": {"electrons": 0.128, "holes": -0.11}, "HSE06": {"electrons": 0.006, "holes": -0.165}, "dielectric-dependent hybrid": {"electrons": 0.046, "holes": -0.122}, "that hybrid with spin–orbit coupling": {"electrons": 0.253, "holes": -0.131}}, "calculated_alignment": "staggered (type II)", "layers": [{"material": "Y₀.₅Bi₀.₅ScO₃", "is_an_ordered_model_of_an_alloy": true, "strains_along_the_cell_vectors_in_the_plane_percent": [0.0, 0.0], "principal_strains_in_the_plane_percent": [-0.0, -0.0], "strain_along_the_growth_percent": -0.07, "mean_bonds_A": {"Sc–O": 2.11}, "mean_B_O_B_angles_degrees": {"in the plane": 142.5, "across the plane": 140.0}, "electronic_permittivity_r2scan": 5.16, "share_of_exact_exchange": 0.194, "orbitals_of_the_edges_r2scan": {"valence": {"O 2p": 0.822, "Bi 6s": 0.172}, "conduction": {"O 2s": 0.056, "O 2p": 0.095, "Sc 4s": 0.007, "Sc 3d": 0.359, "Y 4d": 0.122, "Bi 6p": 0.359}}, "gap_eV": {"r²SCAN": 3.743, "HSE06": 4.513, "dielectric-dependent hybrid": 4.805, "that hybrid with spin–orbit coupling": 4.198}, "structure_before_relaxing_A": {"symbols": ["O", "O", "O", "O", "O", "O", "O", "O", "O", "O", "O", "O", "Sc", "Sc", "Sc", "Sc", "Y", "Bi", "Y", "Bi"], "cell": [[5.636, 0.0, 0.0], [0.0, 5.636, 0.0], [0.0, 0.0, 7.97]], "positions": [[1.2681, 1.5499, -0.199263], [4.0861, 1.2681, 0.199263], [1.5499, 4.3679, -0.199263], [4.3679, 4.0861, 0.199263], [0.281782, 0.0, 1.9925], [2.536218, 2.818, 1.9925], [1.2681, 1.5499, 4.184263], [4.0861, 1.2681, 3.785737], [1.5499, 4.3679, 4.184263], [4.3679, 4.0861, 3.785737], [-0.281782, 0.0, 5.9775], [3.099782, 2.818, 5.9775], [0.0, 0.0, 0.0], [2.818, 2.818, 0.0], [0.0, 0.0, 3.985], [2.818, 2.818, 3.985], [2.818, 0.0, 1.9925], [0.0, 2.818, 1.9925], [2.818, 0.0, 5.9775], [0.0, 2.818, 5.9775]]}, "structure_after_relaxing_A": {"symbols": ["O", "O", "O", "O", "O", "O", "O", "O", "O", "O", "O", "O", "Sc", "Sc", "Sc", "Sc", "Y", "Bi", "Y", "Bi"], "cell": [[5.636, 0.0, 0.0], [0.0, 5.636, 0.0], [0.0, 0.0, 7.964736]], "positions": [[1.123865, 1.694294, 7.437643], [3.861605, 1.060082, 0.471636], [1.774395, 4.575918, 7.4931], [4.512135, 3.941706, 0.527093], [0.709689, 0.172052, 1.991184], [2.164325, 3.122203, 1.991184], [1.123865, 1.694294, 4.509461], [3.861605, 1.060082, 3.510732], [1.774395, 4.575918, 4.454004], [4.512135, 3.941706, 3.455275], [4.926311, -0.172052, 5.973552], [3.471675, 2.513797, 5.973552], [-0.0, 0.0, 0.0], [2.818, 2.818, 0.0], [-0.0, 0.0, 3.982368], [2.818, 2.818, 3.982368], [2.880397, -0.291372, 1.991184], [-0.080219, 2.599285, 1.991184], [2.755603, 0.291372, 5.973552], [0.080219, 3.036715, 5.973552]]}}, {"material": "Ca₀.₅Pb₀.₅HfO₃", "is_an_ordered_model_of_an_alloy": true, "strains_along_the_cell_vectors_in_the_plane_percent": [-1.59, -1.59], "principal_strains_in_the_plane_percent": [-1.59, -1.59], "strain_along_the_growth_percent": 1.35, "mean_bonds_A": {"Hf–O": 2.076}, "mean_B_O_B_angles_degrees": {"in the plane": 150.6, "across the plane": 154.2}, "electronic_permittivity_r2scan": 4.87, "share_of_exact_exchange": 0.205, "orbitals_of_the_edges_r2scan": {"valence": {"O 2p": 0.731, "Pb 6s": 0.259, "Pb 6p": 0.005}, "conduction": {"O 2s": 0.119, "O 2p": 0.116, "Hf 5s": 0.006, "Hf 6s": 0.02, "Hf 5d": 0.111, "Ca 4s": 0.075, "Pb 6p": 0.545}}, "gap_eV": {"r²SCAN": 3.761, "HSE06": 4.354, "dielectric-dependent hybrid": 4.729, "that hybrid with spin–orbit coupling": 4.321}, "structure_before_relaxing_A": {"symbols": ["O", "O", "O", "O", "O", "O", "O", "O", "O", "O", "O", "O", "Hf", "Hf", "Hf", "Hf", "Ca", "Pb", "Ca", "Pb"], "cell": [[5.636, 0.0, 0.0], [0.0, 5.636, 0.0], [0.0, 0.0, 8.178219]], "positions": [[1.2681, 1.5499, -0.204435], [4.0861, 1.2681, 0.204435], [1.5499, 4.3679, -0.204435], [4.3679, 4.0861, 0.204435], [0.281828, 0.0, 2.044555], [2.536172, 2.818, 2.044555], [1.2681, 1.5499, 4.293545], [4.0861, 1.2681, 3.884674], [1.5499, 4.3679, 4.293545], [4.3679, 4.0861, 3.884674], [-0.281828, 0.0, 6.133664], [3.099828, 2.818, 6.133664], [0.0, 0.0, 0.0], [2.818, 2.818, 0.0], [0.0, 0.0, 4.08911], [2.818, 2.818, 4.08911], [2.818, 0.0, 2.044555], [0.0, 2.818, 2.044555], [2.818, 0.0, 6.133664], [0.0, 2.818, 6.133664]]}, "structure_after_relaxing_A": {"symbols": ["O", "O", "O", "O", "O", "O", "O", "O", "O", "O", "O", "O", "Hf", "Hf", "Hf", "Hf", "Ca", "Pb", "Ca", "Pb"], "cell": [[5.636, 0.0, 0.0], [0.0, 5.636, 0.0], [0.0, 0.0, 8.209164]], "positions": [[1.154772, 1.66244, 7.914712], [3.916922, 1.103001, 0.38506], [1.719078, 4.532999, 7.824104], [4.481228, 3.97356, 0.294453], [0.494331, -0.012483, 2.052291], [2.436468, 3.04818, 2.052291], [1.154772, 1.66244, 4.399035], [3.916922, 1.103001, 3.719522], [1.719078, 4.532999, 4.489642], [4.481228, 3.97356, 3.81013], [5.141669, 0.012483, 6.156873], [3.199532, 2.58782, 6.156873], [-0.0, 0.0, 0.0], [2.818, 2.818, 0.0], [-0.0, 0.0, 4.104582], [2.818, 2.818, 4.104582], [2.842057, -0.198623, 2.052291], [-0.028057, 2.689905, 2.052291], [2.793943, 0.198623, 6.156873], [0.028057, 2.946095, 6.156873]]}}], "superlattice": {"thicknesses_A": {"Ca₀.₅Pb₀.₅HfO₃": 22.6, "Y₀.₅Bi₀.₅ScO₃": 25.9}, "atoms_held": [1, 3, 6, 8, 11, 14, 17, 20, 23, 26, 29, 31, 34, 36, 39, 42, 45, 48, 51, 53, 56, 59, 63, 66, 70, 73, 76, 79, 82, 85, 89, 92, 95, 98, 102, 105, 108, 111, 115, 118], "structure_before_relaxing_A": {"symbols": ["O", "O", "O", "O", "O", "O", "O", "O", "O", "O", "O", "O", "O", "O", "O", "O", "O", "O", "O", "O", "O", "O", "O", "O", "O", "O", "O", "O", "O", "O", "O", "O", "O", "Hf", "Hf", "Hf", "Hf", "Hf", "Hf", "Hf", "Hf", "Hf", "Hf", "Hf", "Ca", "Ca", "Ca", "Pb", "Pb", "Pb", "Ca", "Ca", "Pb", "Pb", "Pb", "O", "O", "O", "O", "O", "O", "O", "O", "O", "O", "O", "O", "O", "O", "O", "O", "O", "O", "O", "O", "O", "O", "O", "O", "O", "O", "O", "O", "O", "O", "O", "O", "O", "O", "O", "O", "O", "O", "O", "Sc", "Sc", "Sc", "Sc", "Sc", "Sc", "Sc", "Sc", "Sc", "Sc", "Sc", "Sc", "Sc", "Y", "Y", "Y", "Bi", "Bi", "Bi", "Y", "Y", "Y", "Y", "Bi", "Bi", "Bi"], "cell": [[5.636, 0.0, 0.0], [0.0, 5.636, 0.0], [0.0, 0.0, 48.460593]], "positions": [[1.154772, 1.66244, 48.166141], [1.154772, 1.66244, 7.914712], [1.154772, 1.66244, 16.123876], [3.916922, 1.103001, 8.594224], [3.916922, 1.103001, 16.803388], [1.719078, 4.532999, 48.075533], [1.719078, 4.532999, 7.824104], [1.719078, 4.532999, 16.033268], [4.481228, 3.97356, 8.503617], [4.481228, 3.97356, 16.712781], [0.494331, 5.623517, 2.052291], [0.494331, 5.623517, 10.261455], [0.494331, 5.623517, 18.470619], [2.436468, 3.04818, 2.052291], [2.436468, 3.04818, 10.261455], [2.436468, 3.04818, 18.470619], [1.154772, 1.66244, 4.399035], [1.154772, 1.66244, 12.608199], [1.154772, 1.66244, 20.817363], [3.916922, 1.103001, 3.719522], [3.916922, 1.103001, 11.928686], [3.916922, 1.103001, 20.13785], [1.719078, 4.532999, 4.489642], [1.719078, 4.532999, 12.698806], [1.719078, 4.532999, 20.90797], [4.481228, 3.97356, 3.81013], [4.481228, 3.97356, 12.019294], [4.481228, 3.97356, 20.228458], [5.141669, 0.012483, 6.156873], [5.141669, 0.012483, 14.366037], [3.199532, 2.58782, 6.156873], [3.199532, 2.58782, 14.366037], [3.199532, 2.58782, 22.575201], [0.0, 0.0, -0.0], [0.0, 0.0, 8.209164], [0.0, 0.0, 16.418328], [2.818, 2.818, 8.209164], [2.818, 2.818, 16.418328], [0.0, 0.0, 4.104582], [0.0, 0.0, 12.313746], [0.0, 0.0, 20.52291], [2.818, 2.818, 4.104582], [2.818, 2.818, 12.313746], [2.818, 2.818, 20.52291], [2.842057, 5.437377, 2.052291], [2.842057, 5.437377, 10.261455], [2.842057, 5.437377, 18.470619], [5.607943, 2.689905, 2.052291], [5.607943, 2.689905, 10.261455], [5.607943, 2.689905, 18.470619], [2.793943, 0.198623, 6.156873], [2.793943, 0.198623, 14.366037], [0.028057, 2.946095, 6.156873], [0.028057, 2.946095, 14.366037], [0.028057, 2.946095, 22.575201], [1.123865, 1.694294, 24.039292], [1.123865, 1.694294, 32.004028], [1.123865, 1.694294, 39.968764], [3.861605, 1.060082, 25.038021], [3.861605, 1.060082, 33.002757], [3.861605, 1.060082, 40.967493], [3.861605, 1.060082, 0.471636], [1.774395, 4.575918, 24.094749], [1.774395, 4.575918, 32.059485], [1.774395, 4.575918, 40.024221], [4.512135, 3.941706, 25.093478], [4.512135, 3.941706, 33.058214], [4.512135, 3.941706, 41.02295], [4.512135, 3.941706, 0.527093], [0.709689, 0.172052, 26.557569], [0.709689, 0.172052, 34.522305], [0.709689, 0.172052, 42.487041], [2.164325, 3.122203, 26.557569], [2.164325, 3.122203, 34.522305], [2.164325, 3.122203, 42.487041], [1.123865, 1.694294, 29.075846], [1.123865, 1.694294, 37.040582], [1.123865, 1.694294, 45.005318], [3.861605, 1.060082, 28.077117], [3.861605, 1.060082, 36.041853], [3.861605, 1.060082, 44.006589], [1.774395, 4.575918, 29.020389], [1.774395, 4.575918, 36.985125], [1.774395, 4.575918, 44.949861], [4.512135, 3.941706, 28.02166], [4.512135, 3.941706, 35.986396], [4.512135, 3.941706, 43.951132], [4.926311, 5.463948, 22.575201], [4.926311, 5.463948, 30.539937], [4.926311, 5.463948, 38.504673], [4.926311, 5.463948, 46.469409], [3.471675, 2.513797, 30.539937], [3.471675, 2.513797, 38.504673], [3.471675, 2.513797, 46.469409], [0.0, 0.0, 24.566385], [0.0, 0.0, 32.531121], [0.0, 0.0, 40.495857], [2.818, 2.818, 24.566385], [2.818, 2.818, 32.531121], [2.818, 2.818, 40.495857], [2.818, 2.818, -0.0], [0.0, 0.0, 28.548753], [0.0, 0.0, 36.513489], [0.0, 0.0, 44.478225], [2.818, 2.818, 28.548753], [2.818, 2.818, 36.513489], [2.818, 2.818, 44.478225], [2.880397, 5.344628, 26.557569], [2.880397, 5.344628, 34.522305], [2.880397, 5.344628, 42.487041], [5.555781, 2.599285, 26.557569], [5.555781, 2.599285, 34.522305], [5.555781, 2.599285, 42.487041], [2.755603, 0.291372, 22.575201], [2.755603, 0.291372, 30.539937], [2.755603, 0.291372, 38.504673], [2.755603, 0.291372, 46.469409], [0.080219, 3.036715, 30.539937], [0.080219, 3.036715, 38.504673], [0.080219, 3.036715, 46.469409]]}, "structure_after_relaxing_A": {"symbols": ["O", "O", "O", "O", "O", "O", "O", "O", "O", "O", "O", "O", "O", "O", "O", "O", "O", "O", "O", "O", "O", "O", "O", "O", "O", "O", "O", "O", "O", "O", "O", "O", "O", "Hf", "Hf", "Hf", "Hf", "Hf", "Hf", "Hf", "Hf", "Hf", "Hf", "Hf", "Ca", "Ca", "Ca", "Pb", "Pb", "Pb", "Ca", "Ca", "Pb", "Pb", "Pb", "O", "O", "O", "O", "O", "O", "O", "O", "O", "O", "O", "O", "O", "O", "O", "O", "O", "O", "O", "O", "O", "O", "O", "O", "O", "O", "O", "O", "O", "O", "O", "O", "O", "O", "O", "O", "O", "O", "O", "Sc", "Sc", "Sc", "Sc", "Sc", "Sc", "Sc", "Sc", "Sc", "Sc", "Sc", "Sc", "Sc", "Y", "Y", "Y", "Bi", "Bi", "Bi", "Y", "Y", "Y", "Y", "Bi", "Bi", "Bi"], "cell": [[5.636, 0.0, 0.0], [0.0, 5.636, 0.0], [0.0, 0.0, 48.460593]], "positions": [[1.127803, 1.628905, 47.947302], [1.154772, 1.66244, 7.914712], [1.162206, 1.659233, 16.113021], [3.916922, 1.103001, 8.594224], [3.928279, 1.113918, 16.804405], [1.677627, 4.516796, 47.96647], [1.719078, 4.532999, 7.824104], [1.720666, 4.533219, 16.026412], [4.481228, 3.97356, 8.503617], [4.47727, 3.981957, 16.72451], [0.476116, 5.60512, 2.042673], [0.494331, 5.623517, 10.261455], [0.519016, 5.632008, 18.471624], [2.430856, 3.063422, 2.065369], [2.436468, 3.04818, 10.261455], [2.410904, 3.055604, 18.467062], [1.165374, 1.649284, 4.406071], [1.154772, 1.66244, 12.608199], [1.215693, 1.61984, 20.910567], [3.90893, 1.088376, 3.745217], [3.916922, 1.103001, 11.928686], [3.939669, 1.139662, 20.097841], [1.723646, 4.537151, 4.482762], [1.719078, 4.532999, 12.698806], [1.756658, 4.580227, 20.982363], [4.502038, 3.956971, 3.806876], [4.481228, 3.97356, 12.019294], [4.470622, 4.005203, 20.130091], [5.140139, 0.003635, 6.157784], [5.141669, 0.012483, 14.366037], [3.203548, 2.596089, 6.160423], [3.199532, 2.58782, 14.366037], [3.277823, 2.548917, 22.516177], [-0.070528, 0.003789, 0.024162], [0.0, 0.0, 8.209164], [0.009383, 0.001007, 16.423138], [2.818, 2.818, 8.209164], [2.814718, 2.819909, 16.419236], [-0.007267, 0.004652, 4.11679], [0.0, 0.0, 12.313746], [-0.022112, 0.010764, 20.528772], [2.817198, 2.816391, 4.093432], [2.818, 2.818, 12.313746], [2.831917, 2.850244, 20.521276], [2.805745, 5.430633, 2.105423], [2.842057, 5.437377, 10.261455], [2.858977, 5.442084, 18.460161], [5.625951, 2.723749, 2.053944], [5.607943, 2.689905, 10.261455], [5.595037, 2.688197, 18.449166], [2.78978, 0.207186, 6.153711], [2.793943, 0.198623, 14.366037], [0.025073, 2.949811, 6.158851], [0.028057, 2.946095, 14.366037], [0.056294, 2.966509, 22.63553], [1.225327, 1.590992, 24.101048], [1.123865, 1.694294, 32.004028], [1.126285, 1.690021, 39.96412], [3.902668, 1.058258, 24.986047], [3.861605, 1.060082, 33.002757], [3.86648, 1.062464, 40.96855], [3.808125, 0.977468, 0.360782], [1.819028, 4.581436, 24.13879], [1.774395, 4.575918, 32.059485], [1.770842, 4.571186, 40.01815], [4.514544, 3.940274, 25.095085], [4.512135, 3.941706, 33.058214], [4.504577, 3.947521, 41.03156], [4.58729, 3.85419, 0.24716], [0.707892, 0.146954, 26.568267], [0.709689, 0.172052, 34.522305], [0.719781, 0.16611, 42.480249], [2.166792, 3.119124, 26.561394], [2.164325, 3.122203, 34.522305], [2.164779, 3.118955, 42.486559], [1.123757, 1.687396, 29.074429], [1.123865, 1.694294, 37.040582], [1.155324, 1.658862, 45.021653], [3.865435, 1.05984, 28.049192], [3.861605, 1.060082, 36.041853], [3.889337, 1.066168, 43.991347], [1.765109, 4.562845, 29.036534], [1.774395, 4.575918, 36.985125], [1.785184, 4.573026, 44.943367], [4.51334, 3.934022, 28.021592], [4.512135, 3.941706, 35.986396], [4.519948, 3.937475, 43.963106], [4.971692, 5.606339, 22.513947], [4.920755, 5.461746, 30.539729], [4.926311, 5.463948, 38.504673], [4.943537, 5.480716, 46.46735], [3.471128, 2.508081, 30.537671], [3.471675, 2.513797, 38.504673], [3.447205, 2.50382, 46.463815], [0.038271, -0.018619, 24.583013], [0.0, 0.0, 32.531121], [0.002686, -0.000176, 40.492088], [2.805759, 2.811044, 24.572802], [2.818, 2.818, 32.531121], [2.813127, 2.816535, 40.497129], [2.837288, 2.816752, 0.025429], [-0.001275, -0.006576, 28.549303], [0.0, 0.0, 36.513489], [0.025143, -0.00049, 44.452701], [2.816728, 2.816549, 28.547699], [2.818, 2.818, 36.513489], [2.806139, 2.807824, 44.478023], [2.887826, 5.344206, 26.520157], [2.880397, 5.344628, 34.522305], [2.892477, 5.339628, 42.490575], [5.55282, 2.592567, 26.56345], [5.555781, 2.599285, 34.522305], [5.541929, 2.598725, 42.488109], [2.750127, 0.305549, 22.646632], [2.750315, 0.288776, 30.542847], [2.755603, 0.291372, 38.504673], [2.729281, 0.296106, 46.477203], [0.082206, 3.036103, 30.536313], [0.080219, 3.036715, 38.504673], [0.042234, 3.041713, 46.485626]]}}, "run_times": ["r²SCAN relaxation of a strained layer in the DFT code, 4 runs (20 atoms): 39 to 56 s each on 16 vCPUs (AMD EPYC).", "r²SCAN bands and permittivity of a strained layer in the DFT code, 2 runs (20 atoms): 101 to 162 s each on 16 vCPUs (AMD EPYC, Intel Xeon).", "r²SCAN, HSE06, dielectric-dependent hybrid and spin–orbit levels of a strained layer in the DFT code, 2 runs (20 atoms): 180 to 272 s each on 16 vCPUs (Intel Xeon).", "r²SCAN relaxation of the superlattice (120 atoms): 237 s on 16 vCPUs (AMD EPYC)."]}